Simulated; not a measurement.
{"material": "amorphous Al₇₁Si₁₆Ba₈Sr₅ oxide", "nominal_atomic_percent": {"Al": 28.23, "Ba": 3.18, "O": 60.24, "Si": 6.36, "Sr": 1.99}, "how_its_cells_were_made": "The learned potential PET-MAD-S 1.6 cooled 6 melts of about 99 atoms (starting temperature 3300 to 3700 K) at 73 to 81 K/ps, with its pressure corrected to DFT's, to 45% of their starting temperature, and then to 300 K in a few ps. VASP, in r²SCAN+rVV10 without spin, then relaxed each glass's atoms and volume at 0 K. Springs kept the hot anions from pairing. So fast a quench leaves more disorder than a real glass has, and the composition may really crystallise or unmix.", "cell": "Number 3 of 6. One cell's values scatter about the glass's.", "atoms_in_the_cell": {"Al": 28, "Ba": 3, "O": 59, "Si": 6, "Sr": 2}, "structure": {"method": "A learned potential's quench, last relaxed in r²SCAN+rVV10 by our DFT code.", "cubic_cell_side_angstrom": 10.814, "positions_angstrom": {"Al": [[1.22, 1.62, 7.87], [9.46, 5.32, 8.2], [8.88, 2.46, 9.14], [6.57, 7.5, 10.33], [1.8, 6.74, 8.45], [8.86, 3.18, 5.97], [8.36, 0.16, 3.64], [10.05, 10.63, 9.73], [1.16, 9.89, 7.29], [7.28, 7.7, 4.23], [9.03, 0.54, 6.55], [5.09, 5.71, 0.74], [0.72, 5.61, 3.49], [0.7, 3.92, 9.69], [7.19, 10.05, 8.87], [9.39, 8.07, 9.69], [1.09, 4.63, 6.66], [6.54, 1.97, 7.47], [3.85, 0.62, 6.3], [1.83, 2.91, 4.84], [7.15, 5.29, 6.2], [0.38, 0.23, 4.35], [6.52, 4.48, 8.96], [6.27, 3.21, 2.25], [5.25, 8.6, 2.25], [3.07, 9.15, 4.44], [1.56, 8.8, 10.31], [2.73, 10.37, 2.09]], "Ba": [[10.22, 2.42, 1.85], [9.86, 8.3, 2.27], [3.96, 1.87, 10.05]], "O": [[10.57, 10.61, 6.03], [2.4, 0.4, 7.28], [10.02, 10.7, 3.12], [3.58, 6.48, 8.05], [9.47, 1.32, 10.3], [10.09, 4.98, 2.79], [3.64, 9.02, 2.73], [7.91, 9.33, 4.02], [8.2, 7.75, 0.06], [9.72, 3.98, 9.45], [5.42, 2.46, 3.59], [0.36, 7.16, 4.28], [10.62, 9.13, 10.58], [1.15, 4.6, 4.81], [7.35, 7.01, 5.81], [1.74, 7.01, 10.48], [8.57, 1.39, 5.03], [6.85, 0.18, 10.28], [1.16, 6.54, 6.73], [5.94, 2.06, 0.94], [7.93, 3.78, 2.39], [5.36, 7.49, 0.85], [7.12, 3.31, 6.49], [6.29, 5.68, 10.23], [3.45, 1.14, 2.21], [8.06, 6.55, 3.11], [1.65, 8.61, 8.53], [9.99, 4.5, 6.74], [10.08, 6.82, 8.78], [5.47, 4.75, 2.09], [4.93, 1.34, 7.47], [3.01, 4.45, 6.44], [5.35, 5.5, 6.33], [4.21, 9.9, 5.55], [4.87, 4.12, 8.47], [1.47, 2.4, 9.4], [0.34, 0.16, 8.47], [2.96, 7.35, 4.82], [5.81, 10.13, 1.65], [0.61, 1.92, 4.08], [0.98, 4.5, 0.46], [6.28, 8.55, 8.93], [7.69, 5.37, 7.96], [7.13, 2.79, 9.05], [8.89, 9.58, 8.86], [2.91, 3.42, 3.4], [3.3, 1.63, 4.95], [1.61, 8.98, 5.86], [7.42, 0.32, 7.42], [5.64, 7.69, 3.69], [2.29, 10.03, 0.45], [1.18, 2.76, 6.58], [7.85, 0.83, 2.09], [1.28, 5.01, 8.5], [3.5, 5.22, 0.29], [9.35, 2.05, 7.45], [8.28, 4.57, 4.83], [1.87, 6.14, 2.26], [1.77, 10.19, 3.63]], "Si": [[6.63, 0.55, 1.04], [4.13, 5.08, 7.37], [8.53, 5.02, 3.26], [2.04, 5.71, 0.71], [1.45, 7.43, 5.44], [3.85, 2.11, 3.45]], "Sr": [[4.16, 5.41, 4.05], [5.22, 8.0, 6.72]]}}, "density": {"method": "The volume that VASP's r²SCAN+rVV10 gave after the learned potential's quench.", "known_error": "It was 4% from the measured density (root mean square) in 45 oxide glasses and dense films.", "g_per_cm3": 3.22}, "thermal_conductivity": {"method": "Calculated by the harmonic theory of Allen and Feldman, in r²SCAN+rVV10 without spin, by our plane-wave PAW DFT code. That relaxed the cell's atoms again at its volume, to 0.003 eV/Å, and found its force constants by perturbation theory, at 500 eV and Γ. They were interpolated to 4×4×4 wavevectors, with the long-ranged forces of the Born charges. A mode's diffusivity sums its couplings to the others by the heat flux, and we gave that sum's delta function a Gaussian's standard deviation of 1.5 meV, which is four spacings of the lower half of the modes. The modes have Bose–Einstein statistics, and the structure is frozen at every temperature. Anharmonicity, the long free paths of sound waves, any electrons' heat and a film's interfaces are left out.", "known_error": "It usually reads low, and it failed its check on films. For about 55 bulk oxide glasses at room temperature, it gave a median 0.8 of the measured value, and 0.65 to 1.1 for eight in ten. About a quarter of those were measured as diffusivities, which we multiplied by our own heat capacities. For 19 oxide and nitride films the median was 0.8 too, but that range was 0.5 to 1.6, and it predicted the changes between one laboratory's films no better than assuming none. In–Zn and In–Ga–Zn oxides read 0.45 to 0.75, and no oxide of Hf or Zr could be checked. Other temperatures are nearly unchecked, and the cold values can be much lower still, as Si₃N₄'s was at 100 K.", "at_300_k_w_per_m_k": 1.02, "along_x_y_and_z_at_300_k_w_per_m_k": [1.03, 1.16, 0.877], "by_temperature_w_per_m_k": {"100 K": 0.432, "150 K": 0.652, "200 K": 0.815, "250 K": 0.934, "300 K": 1.02, "400 K": 1.13, "500 K": 1.2, "600 K": 1.24}}, "dielectric_response": {"method": "Perturbation theory in r²SCAN+rVV10 by our DFT code, on a shifted 2×2×2 mesh, with the ions' part from the harmonic modes at Γ. One soft mode can dominate that part in a cell.", "known_error": "These weren't themselves checked against measurements. In 356 oxide cells both constants were a median 2% above those of a method in VASP, whose static constant erred by about 25% against measured oxides. That one was 1.6 to 1.8 times too high for five of nine films with much La or Zr, and only 0.4 to 0.6 of the four highest measured constants, those of Nb₂O₅, SrTa₂O₆, LaLuO₃ and a bismuth borate.", "electronic_dielectric_constant": 2.67, "static_dielectric_constant": 7.52, "mean_born_charges_e": {"Al": 2.65, "Ba": 2.66, "O": -1.79, "Si": 3.07, "Sr": 2.43}}, "run_times": ["r²SCAN+rVV10 relaxation, perturbation theory with a field and Allen–Feldman sums in our DFT code (98 atoms): 377 s on 16 vCPUs (AMD EPYC)."]}